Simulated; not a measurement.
{"property": "how strain changes a hop's barrier", "host": "WC-type TaN", "formula": "TaN", "defect": "As on a site of N paired with a vacancy of N", "symbol": "As_N–v_N", "method": "Plane-wave PAW DFT, in a supercell of 96 sites with 5×5×4 k-points, Methfessel–Paxton smearing of 0.2 eV and the defect's own symmetry, at 0 K and without vibrations, dispersion or spin–orbit coupling. The starts are the lowest form and the highest saddle of the lowest path for long-range travel that a search with elastic bands had found in r²SCAN, without strain and with an older build. That path keeps the vacancy within 4.2 Å of the guest. PBEsol relaxed the atoms to 0.005 eV/Å without strain, and to 0.01 at each strain of the series. The saddle, to twice those forces, came from a minimum-mode search on 2×2×2 k-points that tested its curvature and order once but not its ends, and was mostly followed by relaxations across that mode and our own Newton steps along it. r²SCAN and RPBE each moved the atoms again, without strain. Each method has its own lattice and elastic constants, and its cutoff's middle is 510 eV in PBEsol, 570 eV in r²SCAN and 510 eV in RPBE. Each relaxed cell was searched for lower electronic states of that symmetry. A strained one starts from the unstrained structure and magnetic order, so another form may come lower under strain. Dipoles come from the stress less the perfect supercell's, averaged over the defect's own symmetry.", "known_error": "This kind missed its check against measurements. The main methods missed five measured migration volumes, all small and four of them in metals, by 93% of their mean size on average, and one in its sign. PBEsol came within 15% on average of ten activation volumes of diffusion in Cu, Ag, Au and Al, but those are mostly the vacancy's formation. Five interstitials' anisotropies at rest in bcc metals came within 4% on average, though four were measured only as one range. No compound or saddle's anisotropy was checked. The k-mesh suits the barrier and the migration volume, in which its error mostly cancels, but is coarse for each state's own relaxation volume and dipole. ", "definitions": "Strain and stress are positive in tension. The conventional cell's a lies along x and its b in the plane of x and y, and tensors are listed as xx, yy, zz, yz, xz and xy. The elastic dipole is minus the formation energy's slope in the strain, with the atoms' chemical potentials fixed. The relaxation volume is that energy's slope in the pressure, where 1 Å³ is 6.24 meV/GPa. It's the crystal's change of volume at a fixed number of sites. An atom's listed neighbours are only its nearest, and may leave out bonds that are over about a tenth longer. So these volumes and the series leave out the new site that a vacancy's atom may take elsewhere, which its formation volume and enthalpy would include. The barrier is the saddle's energy over the lowest form's, which needn't lie beside it, and leaves out the defect's formation. The migration dipole is the saddle's less the mean over the lowest form's orientations, and a positive migration volume means that pressure raises the barrier. Under biaxial strain the crystal is a film on the named plane with a free face, and under uniaxial stress a bar along the named direction with free sides, both by linear elasticity. Slopes are for the printed orientation under each equivalent plane or direction. The series takes at each sign the one that lowers the energy most, as if the defect could turn, and does so for the form and the saddle separately, so it gives the easiest copy of this hop, which needn't be enough for long-range travel. The barrier's slopes hold only while a strain splits the lowest form's orientations by less than kT.", "notes": ["In this host the slopes under biaxial strain or uniaxial stress may depend on the k-mesh. In three of eight repeats on a finer k-mesh in non-cubic metals, a single defect's slope under biaxial strain or uniaxial stress moved by 12 to 17%, while its volume held.", "Another form lay within 0.15 eV of the lowest, and could fall below it under strain.", "Without strain, one such path runs only within one plane, or any equivalent one, and the search found none as low that spreads further.", "In PBEsol the program doubted the state or energy of the lowest form (carriers_across_gap).", "In r²SCAN the program doubted the state or energy of the lowest form (replaced_spins).", "In RPBE the program doubted the state or energy of the lowest form (carriers_across_gap)."], "host_crystal": {"space_group": "P-6m2", "a_b_c_Å": {"PBEsol": [2.924, 2.924, 2.871], "r²SCAN": [2.936, 2.936, 2.885], "RPBE": [2.964, 2.964, 2.913]}, "volume_per_atom_Å3": {"PBEsol": 10.63, "r²SCAN": 10.77, "RPBE": 11.08}, "bulk_modulus_GPa": {"PBEsol": 359, "r²SCAN": 356, "RPBE": 319}, "elastic_constants_in_PBEsol_GPa": {"C11": 666, "C12": 216, "C13": 156, "C33": 852, "C44": 254, "C66": 225}}, "lowest_form": {"structure_in_PBEsol": {"point_group_within_0.04_Å": "3m", "in_words": "One As has 6 Ta at 2.36 to 2.38 Å, and lies on a site of N, which in the perfect crystal has 6 neighbours at a mean 2.22 Å. A site of N, which in the perfect crystal has 6 neighbours at a mean 2.22 Å, is empty, with 6 Ta at 2.23 to 2.30 Å from its middle.", "nearest_atoms_Å": ["As 0.00 0.00 1.41", "Ta -1.47 0.85 -2.87", "Ta 1.47 0.85 -2.87", "Ta 0.00 -1.69 -2.87", "Ta -1.61 0.93 -0.05", "Ta 1.61 0.93 -0.05", "Ta 0.00 -1.85 -0.05", "Ta 1.55 0.90 2.97", "Ta 0.00 -1.79 2.97", "Ta -1.55 0.90 2.97"]}, "change_in_the_cell's_moment_μB": {"PBEsol": 0.0, "r²SCAN": 0.7, "RPBE": 0.0}, "guest's_moment_μB": {"PBEsol": 0.0, "r²SCAN": 0.0, "RPBE": 0.0}, "Bader_charges_and_volumes_in_PBEsol": "As -1.07 e and 14.6 Å³; the perfect host's N -1.57 e and 9.6 Å³; the perfect host's Ta +1.57 e and 11.6 Å³", "elastic_dipole_eV": {"PBEsol": [29.4, 29.4, 31.3, 0.0, 0.0, 0.0], "r²SCAN": [30.6, 30.6, 31.5, 0.0, 0.0, 0.0], "RPBE": [28.6, 28.6, 29.9, 0.0, 0.0, 0.0]}, "relaxation_volume_Å3": {"PBEsol": 13.4, "r²SCAN": 13.9, "RPBE": 14.5}}, "saddle": {"structure_in_PBEsol": {"point_group_within_0.04_Å": "mm2", "in_words": "One As has 1 N at 2.19 Å and 6 Ta at 2.30 to 2.40 Å, and lies 0.17 Å from a site of N, which in the perfect crystal has 6 neighbours at a mean 2.22 Å. One N lies between the sites, with 2 Ta at 2.01 Å and 1 As at 2.19 Å. A site of N, which in the perfect crystal has 6 neighbours at a mean 2.22 Å, is empty, with 6 Ta at 2.20 to 2.25 Å from its middle. A second has the same distances.", "nearest_atoms_Å": ["As -1.65 0.95 0.00", "N 0.25 -0.14 0.00", "Ta 1.44 -0.83 -1.46", "Ta 1.44 -0.83 1.46", "Ta 0.07 1.73 1.49", "Ta -1.47 -0.92 1.49", "Ta 0.07 1.73 -1.49", "Ta -1.47 -0.92 -1.49", "Ta -0.04 -3.40 -1.43", "Ta 2.93 1.73 1.43", "Ta -0.04 -3.40 1.43", "Ta 2.93 1.73 -1.43", "Ta -3.12 1.80 -1.54", "Ta -3.12 1.80 1.54"]}, "Bader_charges_and_volumes_in_PBEsol": "As -0.82 e and 13.2 Å³; N -1.60 e and 9.7 Å³", "elastic_dipole_eV": {"PBEsol": [36.7, 30.5, 32.2, 0.0, 0.0, -5.3], "r²SCAN": [38.7, 33.3, 33.7, 0.0, 0.0, -4.7], "RPBE": [36.5, 31.4, 32.1, 0.0, 0.0, -4.3]}, "relaxation_volume_Å3": {"PBEsol": 14.8, "r²SCAN": 15.9, "RPBE": 16.8}}, "hop": {"largest_moves_between_its_ends": "N by (1.5, 2.6, 0.0) Å", "barrier_eV": {"PBEsol": 4.76, "r²SCAN": 5.3, "RPBE": 4.67}, "migration_dipole_eV": {"PBEsol": [7.3, 1.2, 1.0, 0.0, 0.0, -5.3], "r²SCAN": [8.1, 2.7, 2.1, 0.0, 0.0, -4.7], "RPBE": [7.9, 2.9, 2.2, 0.0, 0.0, -4.3]}, "migration_volume_Å3": {"PBEsol": 1.5, "r²SCAN": 2.0, "RPBE": 2.2}, "slopes_of_the_barrier": {"meV_per_%_of_biaxial_strain": {"(0 0 1)": {"PBEsol": -82, "r²SCAN": -100, "RPBE": -100}}, "meV_per_%_of_strain_under_uniaxial_stress": {"[1 0 0], [0 1 0]": {"PBEsol": -69, "r²SCAN": -70, "RPBE": -68}, "[1 1 0]": {"PBEsol": 51, "r²SCAN": 34, "RPBE": 30}}}, "classical_rates_with_an_assumed_prefactor_of_1e13_per_s": {"at_400_°C": {"log10_of_hops_per_s": {"PBEsol": -22.6, "r²SCAN": -26.7, "RPBE": -21.9}, "factor_at_1_GPa_of_pressure": {"PBEsol": 0.85, "r²SCAN": 0.81, "RPBE": 0.79}, "range_of_the_methods_in_decades": 4.7}}}, "agreement_of_the_methods": "Each of the defect's volumes and slopes has 3 methods. Of the 6 that aren't close to zero, they agree on every sign, and their range is a median 15% of the largest size.", "series_in_PBEsol": {"hydrostatic_pressure": {"volume_change_%": [-1.5, 0.0, 1.5], "pressure_GPa": [5.57, 0.0, -5.19], "lowest_form": {"mean_distance_from_As_to_its_6_nearest_Ta_Å": [2.353, 2.366, 2.379], "mean_distance_from_an_empty_site_of_N_to_its_neighbours_Å": [2.253, 2.268, 2.283]}, "saddle": {"mean_distance_from_As_to_its_1_nearest_N_Å": [2.165, 2.185, 2.206], "mean_distance_from_an_empty_site_of_N_to_its_neighbours_less_any_that_has_left_its_site_Å": [2.215, 2.228, 2.241]}, "barrier_eV": [4.807, 4.76, 4.708]}, "biaxial_strain_on_(0 0 1)": {"strain_%": [-2.0, -1.0, 0.0, 1.0, 2.0], "stress_GPa": [-17.87, -8.59, 0.0, 7.93, 15.24], "volume_change_per_unit_strain": 1.63, "lowest_form": {"mean_distance_from_As_to_its_6_nearest_Ta_Å": [2.34, 2.352, 2.366, 2.381, 2.396], "mean_distance_from_an_empty_site_of_N_to_its_neighbours_Å": [2.235, 2.251, 2.268, 2.285, 2.303]}, "saddle": {"mean_distance_from_As_to_its_1_nearest_N_Å": [2.14, 2.161, 2.185, 2.21, 2.235], "mean_distance_from_an_empty_site_of_N_to_its_neighbours_less_any_that_has_left_its_site_Å": [2.214, 2.22, 2.228, 2.237, 2.247]}, "barrier_eV": [4.881, 4.832, 4.76, 4.671, 4.566]}, "uniaxial_stress_along_[1 0 0]_unless_another_is_named": {"strain_%": [-1.0, 0.0, 1.0], "stress_GPa": [-6.01, 0.0, 5.63], "volume_change_per_unit_strain": 0.58, "lowest_form": {"mean_distance_from_As_to_its_6_nearest_Ta_Å": [2.361, 2.366, 2.371], "mean_distance_from_an_empty_site_of_N_to_its_neighbours_Å": [2.262, 2.268, 2.274]}, "saddle": {"direction": ["[1 1 0]", null, "[1 0 0]"], "mean_distance_from_As_to_its_1_nearest_N_Å": [2.188, 2.185, 2.202], "mean_distance_from_an_empty_site_of_N_to_its_neighbours_less_any_that_has_left_its_site_Å": [2.224, 2.228, 2.231]}, "barrier_eV": [4.703, 4.76, 4.689]}}, "run_times": ["PBEsol relaxation and search for lower states of the perfect supercell, in the DFT code (96 atoms): 102 s on 32 vCPUs (AMD EPYC).", "PBEsol relaxation and search for lower states, in the DFT code (95 atoms): 1,977 s on 32 vCPUs (Intel Xeon).", "PBEsol relaxations and searches for lower states under strain of the perfect supercell, in the DFT code, 4 runs (96 atoms): 244 to 981 s each on 32 vCPUs (AMD EPYC, Intel Xeon).", "PBEsol relaxations and searches for lower states under strain, in the DFT code, 3 runs (95 atoms): 758 to 2,401 s each on 32 vCPUs (AMD EPYC, Intel Xeon).", "PBEsol relaxations and searches for lower states under strain, in the DFT code, in which at least one calculation stopped for want of memory (95 atoms): 802 s on 32 vCPUs (AMD EPYC).", "PBEsol saddle search, in the DFT code (95 atoms): 586 s on 32 vCPUs (Intel Xeon).", "PBEsol saddle search and search for lower states, in the DFT code (95 atoms): 515 s on 32 vCPUs (AMD EPYC).", "PBEsol saddle searches and searches for lower states under strain, in the DFT code, 3 runs (95 atoms): 1,625 to 3,135 s each on 32 vCPUs (AMD EPYC, Intel Xeon).", "r²SCAN relaxation and search for lower states of the perfect supercell, in the DFT code (96 atoms): 177 s on 32 vCPUs (AMD EPYC).", "r²SCAN relaxation and search for lower states, in the DFT code (95 atoms): 3,427 s on 32 vCPUs (Intel Xeon).", "r²SCAN saddle search and search for lower states, in the DFT code (95 atoms): 1,218 s on 32 vCPUs (AMD EPYC).", "RPBE relaxation and search for lower states of the perfect supercell, in the DFT code (96 atoms): 99 s on 32 vCPUs (AMD EPYC).", "RPBE relaxation and search for lower states, in the DFT code (95 atoms): 847 s on 32 vCPUs (Intel Xeon).", "RPBE saddle search and search for lower states, in the DFT code (95 atoms): 1,633 s on 32 vCPUs (Intel Xeon)."]}